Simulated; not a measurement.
{"formula": "Hf2FeSi2", "space_group": "C2/m", "property": "relaxed structure and formation energy", "method": {"name": "r²SCAN", "program": "dft", "known_error": "On magnetic metals in our tests, it missed measured formation enthalpies by 0.08 eV per atom and volumes by 2% on average. Its competing phases and elements may have used any of our builds. Put on one zero, their energies agreed within 0.13 meV per atom in nine of ten, but about one magnetic run in fifty ended in another state."}, "notes": ["A learned potential took the relaxation's first steps, and DFT finished it. No distortion of lower symmetry was looked for, except any that an order of spins or orbitals brings, so the crystal may be unstable against one.", "The values with spin–orbit coupling rest on a further run, with no atom moved and the spins started along c. All the others leave it out.", "The hull is built from a list of measured and predicted phases of these elements, in the same method. Most of those were relaxed by a learned potential and then loosely by DFT, which in a few left the potential's cell as it was.", "In our tests the cohesive energies of 22 transition metals missed by 0.4 eV per atom on average, and a compound carries its elements' errors in proportion.", "The states at the Fermi level are averaged over about 0.1 eV.", "A label such as Hf1 counts that element's sites, in the structure's order.", "The formation energy is relative to hcp Hf, ferromagnetic bcc Fe and diamond Si.", "Our list of phases has no other structure of this formula, so none was compared.", "r²SCAN puts the magnetic metals Cr, Fe and Co too low in energy beside many of their compounds, so one that has been made can seem unstable, most of all where that element is among its competing phases. In our tests, the formation energies of CoSb, Co₂P, Zr₂Co, HfCo₂, FeGe, FeSi and Cr₃Si lay about 0.1 to 0.2 eV per atom above measured ones, but those of Pt's alloys with Cr or Fe (CrPt₃, FePt, FePt₃ and Fe₃Pt) lay about as far below.", "r²SCAN can give a metal moments that are too large, or that the real one lacks, and can choose the wrong order."], "values": {"formation_energy_eV_per_atom": -0.746, "energy_above_hull_meV_per_atom": 8, "cohesive_energy_eV_per_atom": 6.09, "band_gap_eV": 0.0, "states_at_fermi_level_per_eV_per_atom": 0.45, "unenhanced_sommerfeld_coefficient_mJ_per_K2_per_mol_of_atoms": 1.05, "density_g_per_cm3": 9.95, "volume_Å3_per_atom": 15.65, "magnetic_order": "antiferromagnetic", "kind_of_order_is_decided_in_this_method": true, "net_moment_μB_per_formula_unit": 0.0, "formation_energy_with_spin_orbit_eV_per_atom": -0.747, "band_gap_with_spin_orbit_eV": 0.0, "states_at_fermi_level_with_spin_orbit_per_eV_per_atom": 0.45, "dimensions_of_bonding": 3, "is_polar": false, "nearest_neighbours_Å": {"Fe–Si": 2.25, "Hf–Si": 2.68}, "neighbours": {"Hf1": "7 Si at 2.68 to 3.11 Å, 4 Fe (2 at 2.78, 1 at 2.85 and 1 at 2.95 Å) and 5 Hf at 3.29 to 3.52 Å", "Hf2": "6 Si at 2.72 to 2.84 Å, 2 Fe at 3.09 Å and 7 Hf at 3.23 to 3.52 Å", "Fe": "4 Si (2 at 2.25, 1 at 2.33 and 1 at 2.37 Å), 6 Hf at 2.78 to 3.09 Å and 2 Fe at 2.95 Å", "Si1": "3 Fe (2 at 2.25 and 1 at 2.33 Å), 1 Si at 2.49 Å and 6 Hf at 2.72 to 3.11 Å", "Si2": "1 Fe at 2.37 Å, 1 Si at 2.44 Å and 7 Hf at 2.68 to 2.84 Å"}, "lowest_mixture_of_other_formulas": [{"formula": "HfFeSi", "space_group": "Pnma", "share_of_atoms": 0.6, "formation_energy_eV_per_atom": -0.685, "structure_is_from": "our own calculations"}, {"formula": "HfSi", "space_group": "Pnma", "share_of_atoms": 0.4, "formation_energy_eV_per_atom": -0.857, "structure_is_from": "the Materials Project"}], "energy_above_that_mixture_meV_per_atom": 8}, "structure": {"cell": {"a": 9.759, "b": 3.879, "c": 9.405, "beta": 118.48}, "sites": [["Hf", "4i", -0.0008, 0, 0.1743], ["Hf", "4i", 0.1881, 0, 0.6], ["Fe", "4i", 0.2782, 0, 0.1293], ["Si", "4i", 0.3549, 0, 0.9291], ["Si", "4i", 0.4862, 0, 0.6221]], "relaxed_in": "r²SCAN", "before_relaxation": {"source": "a calculated one, made by putting other elements into a structure from the Materials Project or the Crystallography Open Database and relaxing it with the learned potential PET-OMat", "space_group": "C2/m", "cell": {"a": 9.753, "b": 3.905, "c": 9.356, "beta": 118.56}, "sites": [["Hf", "4i", 0.0012, 0, 0.1747], ["Hf", "4i", 0.1866, 0, 0.5995], ["Fe", "4i", 0.2741, 0, 0.123], ["Si", "4i", 0.3545, 0, 0.9283], ["Si", "4i", 0.489, 0, 0.6257]]}}, "notes_on_the_results": {"notes": ["The relaxed crystal is itself among the listed phases, one from Alexandria.", "Against the structure on which the magnetic orders were first compared, the lowest one's relaxation shifts atoms by up to 0.05 Å."]}, "run_times": {"relaxation_and_ground_state": ["r²SCAN single point, 5 runs (10 atoms): from 11 s (64 k-points, spin-polarised) to 15 s (240 k-points, light settings) on 4 vCPUs (Intel Xeon), summing to 71 s.", "r²SCAN single point, 25 runs: from 7 s (10 atoms, 240 k-points, spin-polarised, light settings) to 3.2 min (20 atoms, 400 k-points, spin-polarised) on 16 vCPUs, summing to 14 min.", "r²SCAN relaxation (10 atoms, 288 k-points, 6 steps): 27 s on 4 vCPUs (AMD EPYC 9R45).", "r²SCAN relaxation, 5 runs (spin-polarised): from 34 s (10 atoms, 240 k-points, 7 steps) to 74 s (20 atoms, 128 k-points, 7 steps) on 16 vCPUs, summing to 4.6 min.", "r²SCAN single point with band energies (20 atoms, 400 k-points, bands at 426 k-points, spin-polarised): 2.5 min on 16 vCPUs (AMD EPYC).", "r²SCAN single point with density of states (20 atoms, 72 k-points, 576-point k-mesh for the density of states, spin-polarised): 2.1 min on 16 vCPUs (Intel Xeon).", "r²SCAN+SOC single point with density of states (20 atoms, 72 k-points, 576-point k-mesh for the density of states): 3.5 min on 16 vCPUs (AMD EPYC).", "Together these used 7.3 vCPU-hours."]}}